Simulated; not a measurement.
{"formula": "Zn2(HPO3)2·5H2O", "space_group": "P-1", "property": "Seebeck coefficient against doping and temperature", "of": {"carriers": "electrons"}, "method": {"name": "Boltzmann equation at a constant relaxation time, on r²SCAN's bands with spin–orbit coupling", "program": "The DFT code and BoltzTraP2 26.3.1", "known_error": "In our only tests with gaps over 1 eV in r²SCAN, on three oxides and TiCoSb, whose gaps reach 2.2 eV, it fell short of all 14 measured coefficients, typically by a third. Our checks add no k-points between the lines that a note describes, so a value can occasionally be off by several times what they show, above all where many bands cross near an edge, as in a supercell."}, "notes": ["Each mass is that of one parabolic band with as many electrons and the same conductivity or Seebeck coefficient.", "The values without an axis are for grains of all orientations side by side. In so low a symmetry the axes are the conductivity's principal ones, which are found anew at each doping and temperature.", "While one sign of carrier conducts, the coefficient depends on how the relaxation time changes with energy, and not on its length. The second set of values has scattering in proportion to the density of states, which in doped crystals missed measurements by more, nearly always falling short, and sometimes had the wrong sign.", "The highest power factor is sought among the dopings of 10¹⁷ to 10²¹ per cm³ that give the coefficient the carriers' own sign, and leave the Fermi level within 0.5 eV of the gap.", "Doping only moves the Fermi level in the static crystal's bands, which is crude at 10²¹ per cm³. Phonon drag and polarons are left out, and whether the crystal can be so doped or so heated isn't calculated.", "The remaining notes are on the crystal's structure and ground state.", "The gap in r²SCAN is typically 20 to 30% too narrow, by our tests."], "values": {"net_doping_per_cm3": [1e+18, 1e+19, 1e+20, 1e+21], "seebeck_coefficient_microvolt_per_K": {"300 K": [-507, -311, -135, -36], "600 K": [-600, -402, -212, -59], "900 K": [-649, -451, -256, -77]}, "seebeck_coefficient_with_scattering_by_density_of_states_microvolt_per_K": {"300 K": [-457, -262, -93, -21], "600 K": [-544, -346, -159, -30], "900 K": [-594, -397, -204, -45]}, "seebeck_coefficient_by_axis_microvolt_per_K": {"best conducting": {"300 K": [-510, -314, -139, -43], "600 K": [-608, -410, -221, -68], "900 K": [-660, -462, -267, -87]}, "second": {"300 K": [-509, -313, -137, -37], "600 K": [-602, -404, -215, -59], "900 K": [-650, -452, -257, -74]}, "third": {"300 K": [-499, -303, -125, -7], "600 K": [-580, -382, -190, -25], "900 K": [-621, -423, -227, -49]}}, "conductivity_over_relaxation_time_1e18_per_ohm_m_s": {"300 K": [0.025, 0.25, 2.4, 18], "600 K": [0.023, 0.23, 2.2, 17], "900 K": [0.02, 0.2, 2.0, 15]}, "conductivity_over_relaxation_time_by_axis_1e18_per_ohm_m_s": {"best conducting": {"300 K": [0.03, 0.3, 2.9, 26], "600 K": [0.028, 0.28, 2.8, 25], "900 K": [0.027, 0.27, 2.6, 22]}, "second": {"300 K": [0.027, 0.27, 2.6, 21], "600 K": [0.025, 0.25, 2.5, 20], "900 K": [0.023, 0.23, 2.2, 17]}, "third": {"300 K": [0.018, 0.18, 1.6, 7.5], "600 K": [0.015, 0.15, 1.4, 6.8], "900 K": [0.012, 0.12, 1.1, 6.1]}}, "fermi_level_above_the_conduction_band_bottom_eV": {"300 K": [-0.09, -0.03, 0.06, 0.27], "600 K": [-0.23, -0.11, 0.02, 0.26], "900 K": [-0.4, -0.22, -0.03, 0.25]}, "conductivity_mass_in_electron_masses": {"300 K": [1.1, 1.1, 1.2, 1.5], "600 K": [1.2, 1.2, 1.3, 1.7], "900 K": [1.4, 1.4, 1.4, 1.8]}, "seebeck_mass_in_electron_masses": {"300 K": [1.1, 1.1, 1.1, 1.2], "600 K": [1.1, 1.1, 1.1, 1.0], "900 K": [1.1, 1.1, 1.1, 0.89]}, "highest_power_factor_over_relaxation_time_1e10_W_per_m_K2_s": {"300 K": 4.4, "600 K": 11, "900 K": 16}, "doping_at_that_power_factor_per_cm3": {"300 K": 1e+20, "600 K": 2e+20, "900 K": 3e+20}, "seebeck_coefficient_at_that_power_factor_microvolt_per_K": {"300 K": -130, "600 K": -148, "900 K": -170}, "gap_of_these_bands_eV": 5.73}, "structure": {"cell": {"a": 7.474, "b": 7.585, "c": 9.42, "alpha": 88.95, "beta": 89.93, "gamma": 85.75}, "sites": [["Zn", "1a", 0, 0, 0], ["Zn", "1h", 0.5, 0.5, 0.5], ["Zn", "2i", -0.0023, 0.4998, 0.2496], ["H", "2i", 0.0393, 0.0843, 0.2595], ["H", "2i", 0.0301, 0.879, 0.2728], ["H", "2i", 0.2316, 0.1124, 0.4813], ["H", "2i", 0.2397, 0.2333, 0.9475], ["H", "2i", 0.2443, 0.7376, 0.6046], ["H", "2i", 0.3399, 0.0556, 0.9004], ["H", "2i", 0.4036, 0.6623, 0.978], ["H", "2i", 0.4052, 0.398, 0.7613], ["H", "2i", 0.3877, 0.0493, 0.1619], ["H", "2i", 0.387, 0.6015, 0.2489], ["H", "2i", 0.425, 0.8116, 0.658], ["H", "2i", 0.468, 0.9044, 0.2663], ["P", "2i", 0.1375, 0.2794, 0.4864], ["P", "2i", 0.2287, 0.6061, 0.9872], ["O", "2i", 0.0053, 0.7187, 0.6333], ["O", "2i", 0.0535, 0.2892, 0.6344], ["O", "2i", 0.0779, 0.9731, 0.2139], ["O", "2i", 0.094, 0.7562, 0.9479], ["O", "2i", 0.2184, 0.4587, 0.8767], ["O", "2i", 0.2137, 0.5341, 0.1395], ["O", "2i", 0.2586, 0.1076, 0.9733], ["O", "2i", 0.2601, 0.424, 0.4538], ["O", "2i", 0.3741, 0.7319, 0.5915], ["O", "2i", 0.4917, 0.0175, 0.2218], ["O", "2i", 0.4921, 0.6436, 0.2971]], "relaxed_in": "r²SCAN", "starting_structure": "a measured one from the Crystallography Open Database"}, "ground_state": {"method": "r²SCAN", "program": "dft", "energy_above_hull_meV_per_atom": 10, "magnetic_order": "none"}, "notes_on_the_results": {"notes": ["The bands have a gap of 5.73 eV, against a gap of 5.73 eV without spin–orbit coupling.", "Within 0.3 eV of their bottom, the conduction bands have minima at Γ (one valley).", "The sums count the calculated bands' states within 1.2 eV of the band edges, with BoltzTraP2's limit on the Fermi function's argument (fd._FD_XMAX) set to 60. For the second set, our script finds the mean squared velocity at each energy in bins of 0.005 meV, on up to eight randomly shifted k-meshes.", "BoltzTraP2 interpolated the bands from 477 k-points that symmetry leaves distinct, and misses further points near the edges by about 1 meV. The crystal's lattice planes lie up to 9.4 Å apart, so each k-point near a band edge was put on a line of 12 across the zone, at right angles to those planes. As a check, the sums were repeated with lines of half as many, and with a Fourier series that is smoother from one line to the next, each time with other random shifts. That changes the given tables of Seebeck coefficients and conductivities by 5% or less, with a coefficient's size taken as at least 86 μV/K and at most 500."]}, "run_times": {"this_property": ["r²SCAN+SOC single point with band energies, 2 runs (54 atoms, 3×3×3 k-mesh): 54 s (bands at 37 k-points) and 2.6 min (bands at 146 k-points) on 16 vCPUs (Intel Xeon).", "r²SCAN+SOC single point with band energies, 2 runs (54 atoms, 3×3×3 k-mesh, bands at 170 k-points): 3.0 to 6.7 min each on 16 vCPUs (Intel Xeon).", "BoltzTraP2, band interpolation and Boltzmann transport, 3 runs (54 atoms, 19 bands): from 15 s (240 irreducible k-points) to 27 s (477 irreducible k-points) on 4 vCPUs (Intel Xeon), summing to 62 s.", "BoltzTraP2, band interpolation and search for valleys (54 atoms, 19 bands, 143 irreducible k-points): 1 s on 4 vCPUs (AMD EPYC).", "Together these used 3.6 vCPU-hours."]}}